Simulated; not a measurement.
{"formula": "Sc2IrPt", "space_group": "Fm-3m", "property": "orbital make-up of the electronic states", "method": {"name": "r²SCAN, with Löwdin's projections of the states", "program": "our DFT code", "known_error": "In our tests on 61 crystals, our DFT code and VASP agreed within 0.05 eV on a centre and 1 point on a share nine times in ten, but another choice of orbitals often changes a share by 10 to 60% of itself, and typically moves a centre by 0.1 eV, or by 0.3 for an early metal's d and 0.7 for a metal's p."}, "notes": ["Our DFT code projects the states on free atoms' orbitals, made orthogonal by Löwdin's method, and our own script averages over energy, so counts and shares are approximate.", "A shell's centre is the mean energy of the middle 80% of its filled states, over all its element's atoms, and its marks are the means around their 10% and 90% points. Its count includes its share of the bonds, so a formally empty shell has one too.", "Energies are from the Fermi level, and states are counted down to −12 eV, or −17 for Sc 3d. A shell may have gaps between its marks, so its centre is a mean and needn't be a level. Weight in a distant band can pull a mark far out, and the centre too.", "Densities of states are of both spins, and are converged to about 5%, except beside narrow peaks and in dips. Those at the Fermi level are averaged over about 0.1 eV, so beside a steep edge they take in its tail.", "The rest of the states lies in shells that aren't named, such as most elements' outer s, or in no orbital, as between the atoms. Most metals' empty p shells aren't projected on, so their neighbours' counts and shares take in part of that weight.", "The d shell of Sc is wide enough to take in part of the neighbours' states, so its weight in the filled states and at the Fermi level can be too high.", "These states are calculated without spin–orbit coupling, which would split Ir 5d and Pt 5d."], "caution": "The crystal's structure or ground state is in some doubt; see the notes after the results.", "structure": {"cell": {"a": 6.499}, "sites": [["Sc", "8c", 0.25, 0.25, 0.25], ["Ir", "4a", 0, 0, 0], ["Pt", "4b", 0.5, 0.5, 0.5]], "relaxed_in": "r²SCAN", "starting_structure": "a calculated one from the Alexandria database"}, "values": {"filled_shells": {"Sc 3d": {"electrons_per_atom": 1.8, "centre_eV": -3.16, "lower_mark_eV": -5.2, "upper_mark_eV": -0.8}, "Ir 5d": {"electrons_per_atom": 8.1, "centre_eV": -2.99, "lower_mark_eV": -4.7, "upper_mark_eV": -1.8}, "Pt 5d": {"electrons_per_atom": 9.0, "centre_eV": -4.02, "lower_mark_eV": -5.0, "upper_mark_eV": -2.2}}, "states_at_the_fermi_level_per_eV_per_atom": 0.5, "mean_states_per_eV_per_atom_in_ranges_from_the_fermi_level": {"−1.5 to 0 eV": 0.37, "−0.3 to 0 eV": 0.49, "0 to 0.3 eV": 0.55, "0 to 1.5 eV": 0.82}, "shares_at_the_fermi_level_percent": {"Sc 3d": 33, "Ir 5d": 24, "Pt 5d": 16, "the rest": 27}, "states_at_the_fermi_level_per_eV_per_atom_of_its_element": {"Sc 3d": 0.33, "Ir 5d": 0.47, "Pt 5d": 0.32}}, "ground_state": {"method": "r²SCAN", "program": "our DFT code", "energy_above_hull_meV_per_atom": 35, "magnetic_order": "none"}, "notes_on_the_results": {"notes": ["Within 1.5 eV of the Fermi level the density of states, per eV and atom and averaged over about 0.1 eV, is highest (1.49) at the upper end of that range. Within 1.5 eV of the Fermi level it is lowest (0.22) at −0.60 eV.", "The remaining notes are on the crystal's structure and ground state.", "Another structure of this formula, one from Alexandria in space group P4/mmm, lies 21 meV per atom below the crystal."]}, "run_times": {"this_property": ["Our DFT code, r²SCAN single point with density of states (4 atoms, 10×10×10 k-mesh, 18×18×18 k-mesh for the density of states): 21 s on 4 vCPUs (Intel Xeon)."]}}